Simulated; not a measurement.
{"molecule": "AlMe(OEt)", "what": "The cross section and rate for the ionisation of ethoxo(methyl)aluminium by electrons, with its polarisability, in the gas", "formula": "C3H8AlO", "ligands": {"Me": "methyl", "OEt": "ethoxo"}, "about": "Each species is calculated as one molecule in vacuum, in its lowest form found. Molecules are chosen to fill series, and some have never been made.", "series": ["The ions of MMe(OEt), in the gas", "The ions of Al(OEt)X, in the gas", "The ions of AlMeX, in the gas", "The ions of AlMeₙ(OEt), in the gas", "The ions of AlMe₂₋ₙ(OEt)ₙ, in the gas"], "method": {"structure": "The lowest form found of the neutral, a doublet, from starts that the learned potential OrbMol-v2 proposed. It was relaxed in ωB97X-D3(BJ), in PySCF.", "cross_section": "The binary-encounter-Bethe (BEB) model of Kim and Rudd (Phys. Rev. A 50, 3954), a formula with no fitted constant, on the binding and kinetic energies of Hartree–Fock orbitals from PySCF 2.15.1. Those are in def2-TZVP. The level with the largest share (97%) of the orbital that ωB97X-D3(BJ)'s ion lacks is moved to ωB97M-V's vertical ionisation energy, as is any that lies above that, and the others keep Hartree–Fock's energies, which are often too deep. The rates depend strongly on those levels, so they're rougher than the peak. It's the total over all the ions that a collision gives, but leaves out excitation followed by autoionisation. Orbitals of like energies are listed together. Atoms beyond Ne have that basis uncontracted, and SBKJC core potentials, after Huo and Kim (Chem. Phys. Lett. 319, 576). Ionisation from those cores is left out.", "on_G₀W₀'s_levels": "The same sum, on ωB97X-D3(BJ)'s orbitals in that basis, with their binding energies from PySCF's G₀W₀ (density-fitted, by analytic continuation), and with no level moved. Each estimates a band of the photoelectron spectrum, without spin–orbit coupling, though beyond about 20 eV a real band often breaks up into satellites. Levels that DFT puts deeper than 40 eV only keep DFT's energies, and are marked so. A level's make-up is Löwdin's, in the free atoms' orbitals. Each spin has levels of its own, which only roughly stand for the ion's multiplets.", "dipole_and_polarisability": "ωB97M-V without its VV10 term, in PySCF, with all electrons in x2c-TZVPPall and diffuse functions. The polarisability is the electronic part alone, from the dipole in small static fields."}, "checks_against_measurements": ["On 13 measured peak cross sections of main-group molecules (etchants, CO2 and halides of Si, Ga, Ge and Sn), BEB on Hartree–Fock's levels is off by a mean of 1.54 Å² (20.6%), and it misses the limits that were set beforehand (20% in values, 50% in their differences, and 85% of those with the right sign). Its mean signed error is -9.8%, and its largest is 3.71 Å². Its differences between related molecules are 38% off, and 10 of the 11 that are clearly not zero have the right sign. On those 13, BEB on G₀W₀'s levels is off by 22.7%, and misses the limits too. On 7 more (alcohols, oxides of nitrogen and C2H2), which are too few to judge, the two are off by 12.5% and 20.6%, or 16.1% and 19.5% with a rough value for SiMe4.", "The rates, and the cross sections away from the peak, aren't checked.", "On 240 measured photoelectron bands up to 20 eV, of 50 small closed-shell molecules with no metal (matched in order), G₀W₀ is off by a mean of 0.24 eV (1.6%) and at most 1.0 eV, which passes the limit of 3% that was set beforehand. On 58 measured first bands of closed shells, many with heavy atoms, G₀W₀ is off by a mean of 0.15 eV (1.3%) and at most 0.5 eV, which passes the limit of 3% that was set beforehand. Radicals' aren't checked.", "On 16 measured polarisabilities (of hydrides, halides, three metallocenes and OsO4), ωB97M-V is off by a mean of 0.31 Å³ (3.6%), which passes the limit of 6% that was set beforehand, as do its trends. It had no case like this one, so this counts as unchecked."], "vertical_ionisation_energy_eV": {"ωB97M-V": 7.12, "PBE0-D3(BJ)": 7.3, "r²SCAN-D4": 7.31, "B2GP-PLYP-D3(BJ)": 7.2, "CCSD(T)": 7.23}, "Hartree–Fock_orbitals_[binding_eV,kinetic_eV,electrons]": [[8.0, 16.8, 1, "moved to the ionisation energy"], [11.4, 27.0, 1], [11.7, 49.9, 2], [12.0, 42.7, 2], [12.7, 26.8, 1], [14.1, 33.3, 2], [14.4, 31.7, 2], [14.6, 25.3, 4], [15.6, 40.6, 2], [17.1, 33.4, 2], [17.8, 36.6, 2], [22.5, 39.0, 2], [24.8, 32.0, 2], [27.2, 39.4, 2], [35.7, 69.0, 2], [305.5, 436.0, 6], [558.4, 794.4, 2]], "BEB_cross_section_Å²": {"8 eV": 0.192, "10 eV": 0.621, "12 eV": 1.02, "15 eV": 2.21, "20 eV": 5.07, "30 eV": 9.14, "50 eV": 12.4, "70 eV": 13.0, "100 eV": 12.6, "200 eV": 9.92, "500 eV": 5.78, "1000 eV": 3.5}, "its_peak": {"eV": 72, "Å²": 13.0}, "BEB_rate_coefficient_for_Maxwellian_electrons_m³_per_s": {"kT = 2 eV": {"value": 7.2e-16, "with_the_methods'_highest_and_lowest_ionisation_energies": [6.4e-16, 7.2e-16]}, "kT = 3 eV": {"value": 3.9e-15, "with_the_methods'_highest_and_lowest_ionisation_energies": [3.7e-15, 3.9e-15]}, "kT = 5 eV": {"value": 2e-14, "with_the_methods'_highest_and_lowest_ionisation_energies": [2e-14, 2e-14]}, "kT = 10 eV": {"value": 9.5e-14, "with_the_methods'_highest_and_lowest_ionisation_energies": [9.4e-14, 9.5e-14]}}, "on_G₀W₀'s_levels": {"G₀W₀_levels_[binding_eV,kinetic_eV,electrons,make-up]": [[7.6, 19.3, 1, "36% Al 3p, 35% Al 3s"], [10.6, 50.6, 3, "60% O 2p"], [11.0, 46.7, 1, "49% O 2p, 22% C 2p"], [11.2, 28.2, 1, "57% C 2p"], [11.9, 26.9, 1, "58% C 2p"], [13.3, 33.9, 2, "46% C 2p, 34% H 1s"], [13.7, 30.7, 2, "51% C 2p, 34% H 1s"], [13.9, 25.7, 4, "58% C 2p, 37% H 1s"], [14.4, 38.9, 2, "56% C 2p, 27% O 2p"], [15.9, 32.0, 2, "52% C 2p, 21% H 1s"], [16.4, 36.7, 2, "40% C 2p, 36% O 2p"], [20.3, 40.4, 2, "32% C 2s, 30% H 1s"], [22.0, 32.8, 2, "52% C 2s, 38% H 1s"], [23.9, 40.9, 2, "50% C 2s, 26% H 1s"], [30.2, 68.9, 2, "64% O 2s"], [279.6, 435.5, 6, "99% C 1s", "DFT's"], [522.2, 793.8, 2, "100% O 1s", "DFT's"]], "BEB_cross_section_Å²": {"8 eV": 0.0731, "10 eV": 0.426, "12 eV": 0.998, "15 eV": 2.53, "20 eV": 5.79, "30 eV": 10.3, "50 eV": 13.8, "70 eV": 14.4, "100 eV": 13.8, "200 eV": 10.8, "500 eV": 6.28, "1000 eV": 3.79}, "its_peak": {"eV": 70, "Å²": 14.4}, "BEB_rate_coefficient_for_Maxwellian_electrons_m³_per_s": {"kT = 2 eV": 6.1e-16, "kT = 3 eV": 3.9e-15, "kT = 5 eV": 2.2e-14, "kT = 10 eV": 1.1e-13}, "agreement": "Its first level, at 7.57 eV, is 6% above ωB97M-V's vertical ionisation energy. Its peak is 10% above that on Hartree–Fock's levels, and its rate at kT = 3 eV is within 1% of theirs."}, "in_ωB97M-V": {"dipole_moment_D": 0.57, "mean_polarisability_Å³": 12.5}, "atoms_in_ωB97X-D3(BJ)_Å": "Al 0.000 0.000 0.000; C 0.349 1.811 -0.676; H -0.580 2.224 -1.103; H 1.094 1.757 -1.488; H 0.721 2.502 0.095; C 0.041 -3.260 -1.975; C -0.974 -2.447 -1.185; O -0.617 -1.083 -1.155; H 0.136 -2.867 -2.999; H -0.266 -4.317 -2.034; H 1.033 -3.215 -1.497; H -1.064 -2.853 -0.159; H -1.971 -2.536 -1.653", "run_times": ["ωB97X-D3(BJ) relaxations of a neutral species, with its vibrations, and its single points in four functionals and with spin–orbit coupling, and its ions at that structure, its Hartree–Fock orbitals and its dipole in small fields, in PySCF (13 atoms): 447 s on 4 vCPUs (AMD EPYC).", "ωB97X-D3(BJ) single points of a neutral and its cation, with the neutral's Hartree–Fock orbitals and G0W0 levels, in PySCF (13 atoms): 84 s on 4 vCPUs (Intel Xeon)."]}